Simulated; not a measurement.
{"formula": "Sr2Al2Ge2P", "space_group": "C2/m", "property": "optical response and colour of a metal", "method": {"name": "r²SCAN", "program": "dft", "known_error": "In our tests on 21 metals, its reflectance near 633 nm missed the measured one by 4 percentage points in the median, but by 19 to 28 in copper, TiN and AuAl₂, and in an earlier test by 38 in VN."}, "notes": ["The spectrum is that of independent particles, without local fields or spin–orbit coupling. The free electrons' damping isn't calculated, but taken as 0.1 eV. The transitions between bands are smeared by 0.1 eV, and their lifetimes, which would smooth peaks and dips, are left out.", "A reflectance is a flat surface's at normal incidence, and the colour is that of its mirror reflection in daylight. They and ε are means over polarisations. The film is free-standing and has that mean ε, and the sunlight is AM1.5G. The sphere is far smaller than the wavelength, and a value for a range is a mean over photon energy. The dip is the lowest clear local minimum from 390 to 750 nm, and its place is only rough.", "The lowest plasmon is taken as the first energy at which ε₁ rises through zero with an ε₂ under 2, or under 5 if that zero is sharp. The strongest peak of energy loss can lie far higher. Over 8 eV ε₁ often grazes zero, so the plasmon can be many eV wide, and another zero could have counted. Its energy hasn't been tested against measurement."], "structure": {"cell": {"a": 13.093, "b": 4.224, "c": 7.783, "beta": 127.83}, "sites": [["Sr", "4i", 0.4362, 0, 0.1919], ["Al", "4i", 0.2077, 0, 0.3387], ["Ge", "4i", 0.1725, 0, 0.6377], ["P", "2a", 0, 0, 0]], "relaxed_in": "r²SCAN", "starting_structure": "a calculated one from the Alexandria database"}, "values": {"unscreened_plasma_energy_of_free_electrons_eV": 2.83, "least_unscreened_plasma_energy_over_polarisations_eV": 1.6, "polarisation_of_plasmon_and_onset": "in the direction in which the crystal conducts best", "lowest_plasmon_eV": 13.38, "interband_onset_eV": null, "reflectance_percent": {"450 nm": 44, "550 nm": 40, "633 nm": 42, "650 nm": 43}, "permittivity_at_633_nm": {"ε1": 9.0, "ε2": 9.9}, "dip_in_reflectance": {"wavelength_nm": 560, "reflectance_percent": 39}, "interband_ε2": {"0.5 eV": 5.3, "0.75 eV": 5.5, "1 eV": 7.3, "1.25 eV": 9.1, "1.5 eV": 13, "2 eV": 9.7, "3 eV": 15, "5 eV": 8.6}, "colour_CIELAB": {"L*": 70, "a*": 2, "b*": -4, "C*": 5}, "sunlight_absorbed_by_an_opaque_piece_percent": 58, "daylight_through_a_10_nm_film_percent": 34, "width_of_hyperbolic_range_eV": 0.25, "absorption_of_a_small_sphere_in_water_um2_per_um3": {"400 to 700 nm": 12, "700 to 1350 nm": 4.1}, "mean_interband_ε2_from_800_to_2500_nm": 8.0}, "ground_state": {"method": "r²SCAN", "program": "dft", "energy_above_hull_meV_per_atom": 104, "magnetic_order": "none"}, "notes_on_the_results": {"notes": ["The free electrons' plasma energy is 2.83 eV (4.1 nearly perpendicular to the bc plane, 2.2 along b and 1.6 at 4° from c). The plasmon is given for light polarised in the direction in which the crystal conducts best. That polarisation's ε₁ first rises through zero at 0.90 eV, but with an ε₂ of 13 that is too damped to count as a plasmon. The lowest zero that is sharp, or has little loss, is the plasmon at 13.38 eV.", "Up to 8 eV, the mean ε₂ of the transitions between bands has local peaks of 13 at 1.6 eV and 15 at 2.9 eV. For light polarised in the direction in which the crystal conducts best, the ε₂ of the transitions between bands is already over 1 at 0.3 eV, the lowest energy that is looked at, so no onset is given. A clear window, in which it stays under 1 just above the plasmon, is looked for only where the plasmon lies under 5 eV.", "At 633 nm, by axis, ε is −1.7 + 10i nearly perpendicular to the bc plane, 12 + 9.1i along b and 17 + 11i at 3° from c. Depending on the polarisation, the reflectance runs from 37 to 46%, a contrast of 9 points.", "The absorption of a small sphere of it in water has no strong, clear peak between 0.5 and 5 eV, but rises to 62 μm² per μm³ by 5 eV. The sphere's plasmon needs ε₁ near −3.5 and a small ε₂.", "From 0.45 eV to 0.70 eV the crystal is hyperbolic: ε₁ is negative for one polarisation and positive for another, and in both larger in size than ε₂. The loss matters least at 0.53 eV, where ε is −36 + 20i nearly perpendicular to the bc plane and 8.5 + 4.6i at 6° from c. Its lower end is set by the positive ε₁, and just beyond it ε is 5.3 + 5.6i at 4° from c. Its upper end is set by the negative ε₁, and just beyond it ε is −13 + 13i at 49° from a."]}, "run_times": {"this_property": ["r²SCAN single point with independent-particle optics (7 atoms, 360 k-points, 88 bands, k·p interpolation between the k-points): 2.0 min on 4 vCPUs (Intel Xeon)."]}}